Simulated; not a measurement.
{"formula": "AgI3O8", "space_group": "Pnc2", "property": "Bader charges", "method": {"name": "r²SCAN, with Bader's analysis of the density", "program": "our DFT code", "known_error": "In our tests on over 100 crystals, our DFT code's and VASP's mean charges of an element differed by 0.01 e in the median, and by about 0.3 e at most, in perchlorates, where our DFT code's match a calculation with all the electrons."}, "notes": ["Sites are numbered by element in the order of the structure's list, and are given only where an element's atoms differ by 0.05 e or more.", "A Bader charge is not an oxidation state: in a salt it's usually smaller, and in an alloy it also counts how the atoms share the space.", "Our own script averages the atoms' charges, and gives any maximum of the density on a bond between two like atoms of a non-metal or metalloid to those atoms.", "The values leave out spin–orbit coupling.", "The remaining notes are on the crystal's structure and ground state.", "r²SCAN puts Cu's and Ag's filled d levels too high, so such a compound's gap is typically 0.8 to 1.5 eV too narrow, and can close.", "With spin–orbit coupling a gap in r²SCAN is usually too narrow, so it needn't be nearer the real one than the gap without."], "caution": "The crystal's structure or ground state is in some doubt; see the notes after the results.", "values": {"mean_charges_e": {"Ag": 0.77, "I": 2.7, "O": -1.11}, "charges_of_unlike_sites_e": {"I1": 2.74, "I2": 2.73, "I3": 2.69, "I4": 2.69}, "mean_basin_volumes_Å3": {"Ag": 20.3, "I": 16.3, "O": 15.7}}, "structure": {"cell": {"a": 8.19, "b": 8.168, "c": 11.74}, "sites": [["Ag", "2a", 0, 0, 0], ["Ag", "2b", 0.5, 0, 0.028], ["I", "2a", 0, 0, 0.5731], ["I", "2b", 0.5, 0, 0.4507], ["I", "4c", 0.2542, 0.2192, 0.8221], ["I", "4c", 0.2717, 0.7445, 0.705], ["O", "4c", 0.0526, 0.1655, 0.67], ["O", "4c", 0.079, 0.2454, 0.4124], ["O", "4c", 0.2348, 0.5689, 0.6152], ["O", "4c", 0.2336, 0.5903, 0.0877], ["O", "4c", 0.2755, 0.0031, 0.8461], ["O", "4c", 0.3331, 0.5445, 0.8531], ["O", "4c", 0.4188, 0.2387, 0.4379], ["O", "4c", 0.4876, 0.7382, 0.1822]], "relaxed_in": "r²SCAN", "starting_structure": "a measured one from the Crystallography Open Database"}, "ground_state": {"method": "r²SCAN", "program": "our DFT code", "energy_above_hull_meV_per_atom": 0, "magnetic_order": "none"}, "notes_on_the_results": {"notes": ["The remaining notes are on the crystal's structure and ground state.", "The ground state's band edges weren't searched for again with spin–orbit coupling, so its gap with that may be too wide."]}, "run_times": {"this_property": ["Our DFT code, r²SCAN single point with Bader charges (48 atoms, 72 k-points): 59 s on 16 vCPUs (AMD EPYC)."]}}